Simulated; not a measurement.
{"formula": "Sr2Ir2Al", "space_group": "C2/c", "property": "electric field gradients and quadrupole couplings", "method": {"name": "r²SCAN", "program": "dft", "known_error": "These runs use's own PAW data, which differ from the ground state's."}, "notes": ["The gradients are for atoms at rest. Vzz is the tensor's principal value of largest size. A coupling is the size of eQVzz/h, for the isotope's tabulated quadrupole moment Q (Stone, IAEA, INDC(NDS)-0833, 2021).", "Spin–orbit coupling is left out, which can move the gradients at and beside Ir. In our tests it moved some heavy elements' by next to nothing, and Bi's in Bi₂Se₃ by over half."], "caution": "Some of these results are doubtful; see the notes after them.", "values": {"sites": {"Sr": {"Vzz_1e21_V_per_m2": 9.53, "asymmetry": 0.86, "isotope": "87Sr", "quadrupole_coupling_size_MHz": 70.3, "highest_NQR_line_MHz": 11.0}, "Ir": {"Vzz_1e21_V_per_m2": -29.9, "asymmetry": 0.26, "Vzz_axis": "towards a neighbouring Ir", "isotope": "191Ir", "quadrupole_coupling_size_MHz": 590, "highest_NQR_line_MHz": 298}, "Al": {"Vzz_1e21_V_per_m2": -3.13, "asymmetry": 0.72, "isotope": "27Al", "quadrupole_coupling_size_MHz": 11.1, "highest_NQR_line_MHz": 3.07}}}, "structure": {"cell": {"a": 10.106, "b": 6.116, "c": 7.603, "beta": 101.06}, "sites": [["Sr", "8f", 0.1468, 0.1329, 0.1402], ["Ir", "8f", 0.1371, 0.3543, 0.509], ["Al", "4e", 0, 0.5682, 0.25]], "relaxed_in": "r²SCAN", "starting_structure": "a calculated one from the Alexandria database"}, "ground_state": {"method": "r²SCAN", "program": "dft", "energy_above_hull_meV_per_atom": 39, "magnetic_order": "none"}, "notes_on_the_results": {"notes": ["By Löwdin's projections in the DFT code, Ir's d orbitals hold 8.23 electrons, and dxy + dx²−y² − (dxz + dyz)/2 − dz² is +0.24, with z along the axis of Vzz. These counts move charge from anions to cations, so they compare only between sites with like neighbours, and to about 0.03 electron. A positive imbalance makes Vzz more positive, but uneven p orbitals, which aren't counted, often outweigh it.", "The gradient at Ir is less sure than the known error says.", "At Sr and Al, a coarser mesh of k-points may change the gradient by up to a quarter, or by 0.04 × 10²¹ V/m² where it is small.", "Where the asymmetry is near 1, Vzz's sign and axis say little."]}, "run_times": {"this_property": ["r²SCAN single point with electric field gradients (10 atoms, 1,764 k-points): 1.7 min on 16 vCPUs (Intel Xeon).", "r²SCAN single point with electric field gradients on a coarser k-mesh as a check (10 atoms, 847 k-points): 3.2 min on 4 vCPUs (Intel Xeon).", "r²SCAN single point (10 atoms, 400 k-points): 14 s on 16 vCPUs (AMD EPYC).", "Together these used 44 vCPU-minutes."]}}